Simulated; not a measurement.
{"formula": "Pd2ZrGe", "space_group": "Cmcm", "property": "plasma frequency and Fermi velocity", "method": {"name": "r²SCAN", "program": "The DFT code and BoltzTraP2 26.3.1", "known_error": "In our tests on 28 metals, its plasma frequencies missed the measured ones by 13% in the median and were mostly too high, most of all in the magnets Fe and FeSn, at 1.7 and 2.6 times the measured."}, "notes": ["BoltzTraP2 interpolated the bands from 642 irreducible k-points. The sums over the Fermi surface are at 300 K, without spin–orbit coupling. The plasma frequency is Drude's, unscreened. All electrons are taken to have one mean free path λ, which isn't calculated. Correlations that make electrons heavier are left out."], "structure": {"cell": {"a": 3.833, "b": 9.86, "c": 7.066}, "sites": [["Pd", "8f", 0, 0.1341, 0.0525], ["Zr", "4c", 0, 0.4455, 0.25], ["Ge", "4c", 0, 0.7305, 0.25]], "relaxed_in": "r²SCAN", "starting_structure": "a calculated one from the Alexandria database"}, "values": {"plasma_frequency_eV": 3.94, "rms_fermi_velocity_1e5_m_per_s": 4.04, "resistivity_times_mean_free_path_1e-16_ohm_m2": 13.5, "lowest_plasma_frequency_eV": 3.28, "highest_plasma_frequency_eV": 4.61, "resistivity_times_mean_free_path_along_best_axis_1e-16_ohm_m2": 10.5, "resistivity_times_mean_free_path_along_worst_axis_1e-16_ohm_m2": 17.0}, "ground_state": {"method": "r²SCAN", "program": "dft", "energy_above_hull_meV_per_atom": 90, "magnetic_order": "none"}, "notes_on_the_results": {"notes": ["The plasma frequency is 4.61 eV along a, 3.80 along c and 3.28 along b, with a root mean square of 3.94. On their own k-mesh, these sums have 0.61 states per eV and atom at the Fermi level.", "The resistivity times λ is 10.5 × 10⁻¹⁶ Ω m² along a, 14.9 along c and 17.0 along b, with a harmonic mean of 13.5."]}, "run_times": {"this_property": ["r²SCAN single point with band energies (8 atoms, 320 k-points, bands at 102 k-points): 22 s on 4 vCPUs (AMD EPYC).", "r²SCAN single point with band energies, 4 runs (8 atoms, 320 k-points): from 10 s (bands at 283 k-points) to 16 s (bands at 320 k-points) on 16 vCPUs (AMD EPYC), summing to 51 s.", "BoltzTraP2, band interpolation and Boltzmann transport, 3 runs (8 atoms, 5 bands): from 3 s (102 irreducible k-points) to 5 s (642 irreducible k-points) on 4 vCPUs (Intel Xeon), summing to 12 s.", "Together these used 16 vCPU-minutes."]}}